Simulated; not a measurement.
{"step": "SiHCl3* → SiHCl2* + Cl*", "face": "Mo₃Si(110)", "about": "Part of a network of reactions for the thermal atomic layer deposition of Mo3Si on itself. The slab was cut from the crystal at rev-vdW-DF2's lattice (a = 4.891 Å), and is 6.7 Å thick, with its lowest 44% of atoms held and Si outermost. In rev-vdW-DF2 it had the lowest surface energy of 15 endings of 5 low-index faces that aren't polar, each in its smallest cell, at chemical potentials midway between those of the film's equilibria with its two neighbouring solids. In rev-vdW-DF2's tests of this slab with Cl, CO and an adatom, a finer k-mesh than the energies' moved an energy of adsorption by up to 0.008 eV (0.5%), a wider cell (where the site was the same) by 0.005 eV (0.3%), and more held layers by 0.05 eV (3.1%), where the percentages are of those energies' mean size.", "method": "Plane-wave PAW DFT in our DFT code. rev-vdW-DF2 made the structures and vibrations, from starts that learned potentials proposed, and r²SCAN+rVV10, optB88-vdW and RPBE are single points on those structures. optB88-vdW is close kin to rev-vdW-DF2, so their agreement shows little, and RPBE has no dispersion, so it binds large fragments too weakly. A star marks what is adsorbed. Each fragment is alone in its cell on a clean face, where a film that grows is crowded and rough. Energies are electronic, with no zero-point energy unless they say so. The slab is Mo48Si24, with its lowest 32 atoms held, in a cell of 1.35 nm² by 25 Å, with a dipole correction. Its k-mesh is 2×2 shifted for structures and 3×3 shifted for energies, which are extrapolated from a Gaussian smearing of 0.2 eV. Each energy had a search for lower electronic states. rev-vdW-DF2's also tested for a magnet, and the other methods have spin only where it found one. Wavenumbers are with the slab held still, so by the reduced mass the stretch of a bond to one of its atoms is too low, by up to about half where that atom is much the lighter. Reactants and products are each at their lowest found, and apart, from runs that aren't among those timed here. For a metal complex that any cycle doses, a whole silane, H2, O2, O3 and N2O, that is only among the forms in which it lands from the gas. Free molecules and solids were relaxed in rev-vdW-DF2 too, in cells and meshes of their own, and each method has one cutoff for them and the slab. Atoms count as bonded within 1.22 times the sum of their covalent radii plus 0.1 Å, and hollows of different stacking aren't told apart.", "search": "The learned potential PET-MAD began 18 scans and 40 guesses with the bonds half made, and refined the lowest. Another learned potential climbed from 32 copies of the lowest tops. DFT tried 2 of the lowest paths, and a lower one may exist. Moves between sites and conformers are taken to be faster than the step. One calculator jumped between all these structures, which is the likely cause of any warning on its trajectory's energy.", "known_errors": ["Against 15 barriers of small molecules on Ru, Rh, Ir and NiAl, derived from measurements (three are those of functionals that match molecular beams, one of them RPBE), the mean absolute error was 0.41 eV (46% of the mean size) in rev-vdW-DF2, 0.50 (55%) in r²SCAN+rVV10, 0.35 (39%) in optB88-vdW and 0.16 (18%) in RPBE. On average rev-vdW-DF2 put the 7 from the gas 0.56 eV (77%) too low, the 5 splittings on the surface 0.29 eV (31%) too low and the 3 recombinations 0.28 eV (22%) too high. In rev-vdW-DF2, 29 differences between them of over 0.2 eV (0.87 on average) were 58% off, and 86% had the right sign. So rev-vdW-DF2 missed our pass mark (0.2 eV and 25%, with differences under 50% off and 85% right in sign). RPBE met it. Trends between faces are barely tested. No measured case had a halogen, a precursor or a large ligand, or was on Mo or a silicide.", "A random 162 steps were searched again on PET-MAD alone, about three times as hard and from another seed. In rev-vdW-DF2 its top was over 0.1 eV lower (about 14% of a typical barrier) in 24, and that much higher in 11. Only 10 of the lower ones were converged saddles that lead to the products, and those were at most 0.5 eV lower.", "As a test of the program alone, VASP made r²SCAN+rVV10 single points on the same structures for 1099 steps of smaller fragments without spin. Its barriers differed from our DFT code's by a mean 0.004 eV (0.6% of their mean size), and by at most 0.03."], "outcome": "The top is a saddle that was converged on DFT's forces, with a negative curvature along its mode. DFT relaxations from its two sides gave the structures before and after it. Those could stop at 0.05 eV/Å, so either may be a shelf and no true minimum. It's the highest point of a path of several stages, not all of which DFT followed. The reactants are still whole on both sides of this saddle, so it only changes how they're bound. A further search went on from there towards the products, and its top lies 0.51 eV lower in rev-vdW-DF2.", "top_above_the_reactants_eV": {"rev-vdW-DF2": 0.01, "r²SCAN+rVV10": 0.0, "optB88-vdW": 0.02, "RPBE": 0.08, "range": "0.08 eV, of values near zero (0.02 eV without RPBE)"}, "top_above_the_free_molecule_eV": {"rev-vdW-DF2": -0.48, "r²SCAN+rVV10": -0.51, "optB88-vdW": -0.54, "RPBE": 0.29, "range": "0.83 eV, 182% of their mean size (0.06 eV without RPBE)", "signs": "differ, but only by RPBE's"}, "reaction_energy_eV": {"rev-vdW-DF2": -1.01, "r²SCAN+rVV10": -0.93, "optB88-vdW": -0.89, "RPBE": -0.76, "range": "0.25 eV, 28% of their mean size (0.12 eV without RPBE)", "signs": "agree"}, "rates": {"about": "By transition-state theory, at kT/h over the highest in free energy of the top and the two sides, with no tunnelling, diffusion or count of equivalent paths. Where two fragments meet, a constant is per site, and is to be multiplied by both coverages. The adsorbate's atoms vibrate harmonically on a rigid slab, with imaginary modes and those under 50 cm⁻¹ raised to that, which understates the entropy of what is loosely bound.", "°C": [200, 300, 400], "forward": {"rev-vdW-DF2_zero_point_change_to_the_top_eV": 0.0, "rev-vdW-DF2_prefactor_over_the_top_at_300_°C_per_s": "1.0e+12", "log10_rate_constant_per_s": {"rev-vdW-DF2": [11.9, 12.0, 12.0], "r²SCAN+rVV10": [12.0, 12.0, 12.0], "optB88-vdW": [11.8, 11.8, 11.9], "RPBE": [11.1, 11.3, 11.4], "range": [0.9, 0.7, 0.6], "range_without_RPBE": [0.2, 0.2, 0.1]}}, "backward": {"rev-vdW-DF2_zero_point_change_to_the_top_eV": 0.01, "rev-vdW-DF2_prefactor_over_the_top_at_300_°C_per_s": "5.2e+12", "log10_rate_constant_per_s": {"rev-vdW-DF2": [1.7, 3.7, 5.0], "r²SCAN+rVV10": [2.7, 4.4, 5.7], "optB88-vdW": [2.8, 4.6, 5.8], "RPBE": [3.6, 5.2, 6.3], "range": [1.9, 1.5, 1.3], "range_without_RPBE": [1.1, 0.9, 0.8]}}, "from_the_gas": {"about": "Of an ideal gas that is trapped at every collision, and then either leaves or takes this step, on 15 sites a nm².", "collisions_per_site_and_s_at_10_Pa": [6900.0, 6300.0, 5800.0], "log10_chance_per_collision": {"rev-vdW-DF2": [-0.1, -0.3, -0.6], "r²SCAN+rVV10": [0.0, -0.2, -0.4], "optB88-vdW": [0.0, -0.1, -0.3], "RPBE": [-7.5, -6.8, -6.3], "range": [7.5, 6.7, 6.0], "range_without_RPBE": [0.1, 0.2, 0.3]}}}, "in_rev-vdW-DF2": {"apart": {"SiHCl3*": "H to 1 Mo", "Cl*": "Cl to 1 Mo and 1 Si", "SiHCl2*": "Si to 2 Mo and 2 Si; H to 1 Mo"}, "along_the_path": {"before": {"eV_against_the_top_on_the_structures_mesh": -0.01, "parting_Si2–Cl4_Å": 2.04, "bonded": "H to 1 Mo"}, "top": {"eV_against_the_top_on_the_structures_mesh": 0.0, "parting_Si2–Cl4_Å": 2.04, "bonded": "H to 1 Mo"}, "after": {"eV_against_the_top_on_the_structures_mesh": -0.45, "parting_Si2–Cl4_Å": 2.1, "bonded": "Cl to 1 Si; Si to 1 Mo; H to 1 Mo"}}, "at_the_top": {"bonds_to_the_slab_Å": {"H3–Mo(s)": [1.92]}, "own_bonds_Å": {"Cl1–Si2": 2.04, "Si2–H3": 1.52, "Si2–Cl4": 2.04, "Si2–Cl5": 2.04}, "bader_charge_e": -0.08, "bader_charges_e": {"Cl1": -0.74, "Si2": 2.75, "H3": -0.65, "Cl4": -0.72, "Cl5": -0.72}, "work_function_eV": {"clean": 4.7, "with_it": 4.65}, "d_band_centre_of_the_bonded_atoms_when_clean_eV": -0.28, "largest_move_of_a_slab_atom_Å": 0.12, "wavenumbers_cm-1": "37i 6i 18 31 76 91 172 174 200 415 497 574 576 838 2006", "structure_Å": "Cl1 0.00 0.00 2.90; Si2 1.19 1.65 2.77; H3 1.62 2.20 1.42; Cl4 2.97 1.28 3.70; Cl5 0.26 3.23 3.66; Mo(s) 1.41 1.94 -0.47"}}, "notes": ["SiHCl3* is taken as it lands from the gas, with no full bond from its Si to the slab. A form with one may be much lower, and may be the one in which it lands on another face.", "In RPBE the reactant lies above the free molecule at this structure, so that method's rates here mean little."], "run_times": ["a search for a fragment's poses with the learned potential PET-MAD (77 atoms): 608 s on 16 vCPUs (AMD EPYC).", "a search for a step's saddles with the learned potential PET-MAD, 2 runs (77 atoms): 622 to 1,051 s each on 16 vCPUs (AMD EPYC).", "rev-vdW-DF2 search for a saddle and its ends in our DFT code, with the learned potential PET-MAD choosing the steps, 2 runs (77 atoms): 543 to 639 s each on 16 vCPUs (AMD EPYC).", "rev-vdW-DF2 relaxation of a slab in our DFT code (72 atoms): 31 s on 16 vCPUs (AMD EPYC).", "rev-vdW-DF2 single point on a slab in our DFT code, with a search for lower electronic states, 3 runs (72 to 77 atoms): 15 to 394 s each on 16 vCPUs (AMD EPYC).", "r²SCAN+rVV10 single point on a slab in our DFT code, with a search for lower electronic states, 2 runs (72 to 77 atoms): 108 to 195 s each on 16 vCPUs (AMD EPYC).", "optB88-vdW single point on a slab in our DFT code, with a search for lower electronic states, 2 runs (72 to 77 atoms): 43 to 78 s each on 16 vCPUs (AMD EPYC).", "RPBE single point on a slab in our DFT code, with a search for lower electronic states, 2 runs (72 to 77 atoms): 35 to 64 s each on 16 vCPUs (AMD EPYC).", "searches for saddles and their ends with a learned potential, and not DFT (77 atoms): 25 s on one shared H100.", "rev-vdW-DF2 force constants of an adsorbate by finite differences in our DFT code (77 atoms): 708 s on 16 vCPUs (AMD EPYC)."]}